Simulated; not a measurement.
{"formula": "CaPd3Al", "space_group": "Cm", "property": "orbital make-up of the electronic states", "method": {"name": "r²SCAN, with Löwdin's projections of the states", "program": "our DFT code", "known_error": "In our tests on 61 crystals, our DFT code and VASP agreed within 0.05 eV on a centre and 1 point on a share nine times in ten, but another choice of orbitals often changes a share by 10 to 60% of itself, and typically moves a centre by 0.1 eV, or by 0.3 for an early metal's d and 0.7 for a metal's p."}, "notes": ["Our DFT code projects the states on free atoms' orbitals, made orthogonal by Löwdin's method, and our own script averages over energy, so counts and shares are approximate.", "A shell's centre is the mean energy of the middle 80% of its filled states, over all its element's atoms, and its marks are the means around their 10% and 90% points. Its count includes its share of the bonds, so a formally empty shell has one too.", "Energies are from the Fermi level, and states are counted down to −12 eV, or −17 for Al 3p. A shell may have gaps between its marks, so its centre is a mean and needn't be a level. Weight in a distant band can pull a mark far out, and the centre too.", "Densities of states are of both spins, and are converged to about 5%, except beside narrow peaks and in dips. Those at the Fermi level are averaged over about 0.1 eV, so beside a steep edge they take in its tail.", "The rest of the states lies in shells that aren't named, such as most elements' outer s, or in no orbital, as between the atoms. Most metals' empty p shells aren't projected on, so their neighbours' counts and shares take in part of that weight.", "The empty d shell of Ca is projected on for the shares, and not for the counts.", "The d shell of Ca is wide enough to take in part of the neighbours' states, so its weight at the Fermi level can be too high."], "structure": {"cell": {"a": 9.935, "b": 5.743, "c": 7.691, "beta": 124.84}, "sites": [["Ca", "2a", 0, 0, 0], ["Ca", "2a", 0.0927, 0, 0.5666], ["Pd", "2a", 0.4124, 0, 0.9496], ["Pd", "2a", 0.5891, 0, 0.5344], ["Pd", "4b", 0.328, 0.2415, 0.1817], ["Pd", "4b", 0.3614, 0.2368, 0.5905], ["Al", "2a", 0.6272, 0, 0.8783], ["Al", "2a", 0.6792, 0, 0.2876]], "relaxed_in": "r²SCAN", "starting_structure": "a calculated one from the Alexandria database"}, "values": {"filled_shells": {"Pd 4d": {"electrons_per_atom": 9.5, "centre_eV": -3.0, "lower_mark_eV": -4.4, "upper_mark_eV": -1.6}, "Al 3p": {"electrons_per_atom": 2.2, "centre_eV": -3.22, "lower_mark_eV": -5.5, "upper_mark_eV": -0.5}}, "states_at_the_fermi_level_per_eV_per_atom": 0.27, "mean_states_per_eV_per_atom_in_ranges_from_the_fermi_level": {"−1.5 to 0 eV": 0.43, "−0.3 to 0 eV": 0.29, "0 to 0.3 eV": 0.29, "0 to 1.5 eV": 0.33}, "shares_at_the_fermi_level_percent": {"Pd 4d": 28, "Al 3p": 28, "Ca 3d": 12, "the rest": 32}, "states_at_the_fermi_level_per_eV_per_atom_of_its_element": {"Ca 3d": 0.17, "Pd 4d": 0.13, "Al 3p": 0.38}}, "ground_state": {"method": "r²SCAN", "program": "our DFT code", "energy_above_hull_meV_per_atom": 84, "magnetic_order": "none"}, "notes_on_the_results": {"notes": ["Within 1.5 eV of the Fermi level the density of states, per eV and atom and averaged over about 0.1 eV, is highest (0.79) at the lower end of that range. Within 1.5 eV of the Fermi level it is lowest (0.27) at −0.05 eV."]}, "run_times": {"this_property": ["Our DFT code, r²SCAN single point with density of states, 2 runs (10 atoms, 8×8×8 k-mesh, 15×15×15 k-mesh for the density of states): 1.9 min each on 16 vCPUs (AMD EPYC).", "Of these, the runs added for the analysis of the shells (methods run: r²SCAN) used 30 vCPU-minutes.", "Of these, the runs added for the analysis of the Fermi level (methods run: r²SCAN) used 30 vCPU-minutes.", "A calculation may also rest on runs that weren't added for it."]}}